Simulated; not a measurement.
{"material": "amorphous In₅₃Sn₂₇Zn₂₀ oxide", "family": "amorphous oxide semiconductors", "design": {"base": "In", "second": "Zn", "second_percent": 20, "third": "Sn", "third_percent": 27, "fourth": null, "fourth_percent": 0}, "nominal_atomic_percent": {"In": 20.91, "O": 60.55, "Sn": 10.65, "Zn": 7.89}, "method": "One cell of this glass, which learned potentials quenched from the melt and DFT then relaxed. One cell's values scatter about the glass's. Springs kept the hot anions from pairing. So fast a quench leaves more disorder than a real glass has, and the composition may really crystallise or unmix. VASP then calculated the cells in r²SCAN+rVV10 at one k-point, without spin. A cell counts as relaxed if no force is over 0.15 eV/Å. A learned potential proposes how the ions follow a strain or a field, and directions in which it slides are pinned. That can leave one cell's modulus a fifth too high. The moduli are Voigt's averages, an upper bound. Neighbours are counted within 1.32 times the cation's usual distance to its three nearest anions, and their means are over the cations. The mean bond length averages each kind of bond's median. The formation energy is from the elements' crystals and molecules, whose runs had their own cutoff and k-meshes, with no correction. The electrons' responses are plain r²SCAN's. ε∞ is from our DFT code, by perturbation theory on a 3×3×3 mesh, with the cells as VASP had relaxed them. The ions' part of κ is VASP's, with Born charges from a finite field at one k-point. The spectrum is VASP's, of independent electrons on a 3×3×3 mesh, with the empty bands raised by HSE06's shift. Tauc's line is fitted where α is 30,000 to 200,000 per cm, and no gap is given where it ends well below the cells' lowest transitions. The index is at 633 nm, from our DFT code's ε∞, with that spectrum's dispersion.", "check_against_measurements": {"summary": "Against measurements on dense films and bulk glasses of oxides and oxynitrides, this method's mean error, and its root-mean-square error in a change, were: density 1% low and 5% (45 cases); Young's modulus 18% low and 21% (29 cases); index 1% high and 3% (34 cases); dielectric constant κ 3% low and 37% (76 cases); Tauc gap 13% low and 23% (31 cases, and 1 with no value). Over amorphous materials of all sorts, they were 1% high and 2% for 50 bond lengths, and 1% high and 13% for 53 coordination numbers. No formation energy or thermal conductivity was compared. Those cases had ε∞ from VASP's finite field at one k-point, so the index and κ with our DFT code's ε∞ haven't been compared with measurements.", "properties": {"density": {"bar": "met", "least_change_taken_as_resolved": "12%"}, "Young's modulus": {"bar": "missed, with an error in a change of 21% (23% among films), against a bar of 11% and 64% for predicting no change", "least_change_taken_as_resolved": "26%"}, "refractive index": {"bar": "missed, with an error in a change of 4.1% among films, against a bar of 3.5% and 19% for predicting no change", "least_change_taken_as_resolved": "7%"}, "dielectric constant κ": {"bar": "missed, with an error in a change of 37% (45% among films), against a bar of 15% and 90% for predicting no change", "least_change_taken_as_resolved": "57%"}, "mean bond length": {"bar": "missed, with an error in a change of 2.7% among films, against a bar of 2% and 22% for predicting no change", "least_change_taken_as_resolved": "4%"}, "mean coordination number": {"bar": "missed, with an error in a change of 13% (15% among films), against a bar of 10% and 69% for predicting no change", "least_change_taken_as_resolved": "17%"}}}, "atoms_in_the_cell": {"In": 20, "O": 60, "Sn": 11, "Zn": 8}, "density_g_per_cm3": 6.465, "youngs_modulus_gpa": 121.21, "mean_coordination": 5.333, "mean_bond_length_angstrom": 2.092, "formation_energy_ev_per_atom": -1.753, "static_dielectric_constant": 12.743, "refractive_index": 2.14, "bulk_modulus_gpa": 119.292, "shear_modulus_gpa": 45.545, "electronic_dielectric_constant": 4.306, "hse06_gap_between_levels_at_gamma_ev": 2.203, "failures": [], "structure_from_the_learned_potential": {"cubic_cell_side_angstrom": 10.948, "positions_angstrom": {"In": [[3.089, 7.997, 4.683], [8.819, 3.684, 10.829], [9.039, 10.489, 2.8], [0.959, 4.873, 0.716], [0.75, 2.668, 9.212], [1.112, 10.617, 8.428], [2.19, 2.482, 6.339], [4.043, 3.011, 3.419], [8.298, 6.973, 1.09], [1.97, 5.385, 4.005], [10.536, 8.099, 6.222], [0.19, 2.512, 2.794], [3.675, 4.349, 8.69], [9.676, 5.299, 7.758], [9.34, 5.309, 4.396], [4.536, 0.731, 8.267], [0.643, 7.822, 10.011], [7.713, 10.887, 5.949], [6.799, 3.038, 8.022], [4.009, 10.562, 2.37]], "O": [[3.98, 9.028, 0.949], [0.826, 1.847, 4.783], [2.186, 8.844, 8.946], [9.055, 6.592, 6.04], [0.289, 1.668, 7.395], [2.456, 10.078, 4.179], [7.221, 2.93, 1.213], [2.593, 0.832, 1.401], [0.074, 6.876, 8.068], [2.334, 3.578, 10.404], [10.496, 3.363, 1.03], [10.51, 6.586, 0.615], [3.81, 8.89, 6.441], [4.783, 2.831, 7.588], [4.408, 1.051, 3.903], [5.945, 7.302, 7.747], [9.32, 3.093, 3.905], [0.641, 9.853, 6.524], [4.9, 9.768, 9.153], [7.657, 7.773, 9.992], [10.801, 8.86, 4.122], [7.848, 5.486, 2.879], [8.421, 9.106, 6.84], [3.368, 6.284, 7.998], [7.919, 2.24, 9.614], [5.802, 10.839, 1.201], [10.342, 4.243, 9.453], [2.94, 3.776, 4.969], [5.435, 4.544, 9.711], [0.933, 8.99, 0.884], [10.269, 9.408, 9.298], [1.808, 3.901, 2.476], [0.258, 0.82, 10.188], [1.838, 3.999, 7.728], [5.226, 1.645, 10.079], [4.466, 2.962, 1.415], [0.072, 0.378, 2.676], [6.559, 8.096, 1.551], [4.013, 6.168, 4.381], [1.437, 6.844, 5.524], [7.422, 10.397, 10.003], [4.916, 7.316, 10.224], [5.918, 3.882, 3.922], [4.735, 9.259, 3.901], [7.549, 5.341, 0.03], [9.635, 0.398, 5.053], [3.014, 0.635, 6.683], [5.756, 0.118, 6.6], [8.74, 0.65, 1.069], [2.656, 1.179, 9.241], [6.709, 7.331, 4.544], [10.921, 5.952, 3.257], [2.246, 7.223, 2.653], [7.367, 10.432, 3.944], [4.903, 5.755, 1.764], [7.649, 4.973, 8.08], [8.049, 1.998, 6.608], [9.278, 8.545, 2.028], [10.304, 4.205, 6.083], [2.179, 6.359, 10.821]], "Sn": [[6.542, 6.206, 9.333], [9.909, 2.255, 5.86], [4.044, 8.137, 8.311], [0.63, 10.685, 4.666], [0.202, 7.801, 2.343], [5.831, 5.856, 3.597], [5.902, 9.161, 10.878], [3.615, 7.113, 1.012], [4.223, 10.629, 5.378], [3.44, 1.97, 0.039], [6.957, 1.169, 0.165]], "Zn": [[5.76, 4.265, 0.704], [7.571, 3.336, 3.045], [6.541, 8.844, 3.319], [0.972, 10.877, 0.888], [9.53, 10.764, 10.482], [1.665, 5.981, 7.239], [8.377, 9.08, 8.759], [7.247, 7.536, 6.35]]}}, "structure_relaxed_by_dft": {"cubic_cell_side_angstrom": 10.931, "positions_angstrom": {"In": [[3.085, 7.988, 4.666], [8.808, 3.677, 10.827], [9.03, 10.487, 2.799], [0.961, 4.867, 0.724], [0.732, 2.671, 9.21], [1.105, 10.605, 8.411], [2.203, 2.475, 6.343], [4.028, 3.02, 3.417], [8.291, 6.961, 1.084], [1.955, 5.375, 4.008], [10.523, 8.083, 6.207], [0.2, 2.498, 2.788], [3.656, 4.346, 8.688], [9.651, 5.295, 7.747], [9.316, 5.296, 4.386], [4.527, 0.722, 8.257], [0.641, 7.807, 9.988], [7.711, 10.878, 5.945], [6.775, 3.03, 8.015], [4.0, 10.555, 2.362]], "O": [[3.963, 9.021, 0.941], [0.835, 1.848, 4.78], [2.188, 8.837, 8.933], [9.038, 6.577, 6.027], [0.282, 1.661, 7.392], [2.455, 10.064, 4.163], [7.21, 2.919, 1.214], [2.577, 0.848, 1.41], [0.067, 6.87, 8.058], [2.325, 3.58, 10.399], [10.495, 3.343, 1.024], [10.487, 6.569, 0.612], [3.818, 8.876, 6.423], [4.753, 2.825, 7.576], [4.395, 1.061, 3.899], [5.941, 7.296, 7.735], [9.309, 3.082, 3.901], [0.637, 9.84, 6.515], [4.9, 9.75, 9.137], [7.649, 7.761, 9.972], [10.791, 8.842, 4.119], [7.836, 5.472, 2.859], [8.423, 9.095, 6.819], [3.363, 6.271, 7.982], [7.908, 2.238, 9.599], [5.796, 10.819, 1.201], [10.312, 4.246, 9.44], [2.927, 3.778, 4.974], [5.426, 4.528, 9.691], [0.929, 8.966, 0.876], [10.262, 9.397, 9.28], [1.812, 3.894, 2.475], [0.255, 0.825, 10.176], [1.82, 3.993, 7.727], [5.222, 1.635, 10.067], [4.461, 2.961, 1.418], [0.081, 0.368, 2.672], [6.544, 8.072, 1.542], [4.009, 6.157, 4.366], [1.432, 6.84, 5.517], [7.419, 10.379, 9.988], [4.907, 7.295, 10.207], [5.909, 3.874, 3.929], [4.733, 9.243, 3.885], [7.533, 5.331, 0.026], [9.621, 0.397, 5.048], [3.004, 0.617, 6.672], [5.757, 0.126, 6.591], [8.733, 0.66, 1.072], [2.653, 1.177, 9.231], [6.715, 7.313, 4.533], [10.898, 5.941, 3.253], [2.24, 7.205, 2.638], [7.355, 10.427, 3.943], [4.893, 5.749, 1.756], [7.625, 4.965, 8.054], [8.046, 2.003, 6.614], [9.254, 8.539, 2.033], [10.297, 4.206, 6.074], [2.175, 6.346, 10.791]], "Sn": [[6.53, 6.192, 9.318], [9.904, 2.255, 5.853], [4.035, 8.123, 8.288], [0.635, 10.671, 4.661], [0.198, 7.79, 2.341], [5.824, 5.846, 3.585], [5.895, 9.144, 10.857], [3.605, 7.104, 1.003], [4.228, 10.615, 5.365], [3.435, 1.974, 0.041], [6.952, 1.166, 0.169]], "Zn": [[5.756, 4.262, 0.703], [7.557, 3.323, 3.046], [6.545, 8.83, 3.31], [0.971, 10.855, 0.877], [9.51, 10.754, 10.459], [1.652, 5.959, 7.226], [8.372, 9.065, 8.736], [7.24, 7.522, 6.34]]}}, "run_times": ["r²SCAN response to a field in our DFT code, 4 runs (96 to 104 atoms): 29 to 34 s each on one H100."]}